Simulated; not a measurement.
{"formula": "CoFeAlO4", "space_group": "P4_1", "property": "orbital make-up of the electronic states", "method": {"name": "r²SCAN+U (U = 2.3 eV on Co and 2.5 eV on Fe), with Löwdin's projections of the states", "program": "our DFT code", "known_error": "In our tests on eleven compounds of Cr to Ni, VASP's U, which acts on other orbitals than our DFT code's, gave the d states 1 to 9 points more of the valence edge, in one made the lowest empty state another band's, and moved the d states' centre up by up to 0.4 eV and the anion's p down by up to 0.6 in the five where those were compared, while another choice of orbitals often changes a share by 10 to 60% of itself."}, "notes": ["Our DFT code projects the states on free atoms' orbitals, made orthogonal by Löwdin's method, and our own script averages over energy, so counts and shares are approximate.", "A shell's centre is the mean energy of the middle 80% of its filled states, over all its element's atoms, and its marks are the means around their 10% and 90% points. Its count includes its share of the bonds, so a formally empty shell has one too.", "What a shell has below the lowest energy that is counted, as in the 2s bands of N, O and F, is left out, so its count can be short.", "Energies are from the valence-band top, and states are counted down to −12 eV. A shell may have gaps between its marks, so its centre is a mean and needn't be a level. Weight in a distant band can pull a mark far out, and the centre too.", "The U lowers the filled states of the shell that it acts on and raises the empty ones, so these figures depend on its size.", "The shares of the highest filled and the lowest empty state are means over any states that are degenerate with them. Those within 0.3 eV can differ, since a flatter band nearby can outweigh that state.", "The rest of the states lies in shells that aren't named, such as most elements' outer s, or in no orbital, as between the atoms. Most metals' empty p shells aren't projected on, so their neighbours' counts and shares take in part of that weight.", "The remaining notes are on the crystal's structure and ground state.", "In our tests on oxides, the gap in r²SCAN with a U missed measured ones by 0.5 eV on average, and was about as often too wide as too narrow.", "r²SCAN+U can choose the wrong magnetic order, or give one to a crystal that really has none.", "With a U, an order of the d orbitals can distort a crystal far more than it really does."], "caution": "The crystal's structure or ground state is in some doubt; see the notes after the results.", "values": {"filled_shells": {"Co 3d": {"electrons_per_atom": 7.2, "centre_eV": -2.65, "lower_mark_eV": -5.6, "upper_mark_eV": -0.5}, "Fe 3d": {"electrons_per_atom": 5.7, "centre_eV": -6.19, "lower_mark_eV": -7.7, "upper_mark_eV": -2.4}, "Al 3p": {"electrons_per_atom": 0.6, "centre_eV": -5.25, "lower_mark_eV": -7.2, "upper_mark_eV": -3.0}, "O 2p": {"electrons_per_atom": 5.2, "centre_eV": -3.89, "lower_mark_eV": -6.7, "upper_mark_eV": -1.6}}, "shares_within_0.3_eV_of_the_valence_band_top_percent": {"O 2p": 53, "Co 3d": 42, "Fe 3d": 4, "the rest": 2}, "shares_within_0.3_eV_of_the_conduction_band_bottom_percent": {"Fe 3d": 87, "O 2p": 9, "Co 3d": 1, "the rest": 3}, "shares_of_the_highest_filled_state_percent": {"O 2p": 65, "Co 3d": 30, "Fe 3d": 3, "the rest": 2}, "shares_of_the_lowest_empty_state_percent": {"Fe 3d": 89, "O 2p": 6, "Co 3d": 1, "the rest": 5}, "other_spins_edge_below_the_valence_band_top_eV": 0.25, "other_spins_edge_above_the_conduction_band_bottom_eV": 1.0, "top_and_bottom_have_opposite_spins": false}, "structure": {"cell": {"a": 5.852, "c": 8.157}, "sites": [["Co", "4a", 0.0004, 0.2484, 0], ["Fe", "4a", 0.2538, 0.7455, 0.1243], ["Al", "4a", 0.2511, 0.4992, 0.7488], ["O", "4a", 0.0205, 0.7283, 0.7528], ["O", "4a", 0.0233, 0.2667, 0.7444], ["O", "4a", 0.2668, 0.4833, 0.9828], ["O", "4a", 0.2685, 0.5152, 0.5161]], "relaxed_in": "r²SCAN+U (U = 2.3 eV on Co and 2.5 eV on Fe)", "starting_structure": "a calculated one from the Open Quantum Materials Database"}, "ground_state": {"method": "r²SCAN+U", "program": "our DFT code", "energy_above_hull_meV_per_atom": 20, "magnetic_order": "ferrimagnetic"}, "notes_on_the_results": {"notes": ["The remaining notes are on the crystal's structure and ground state.", "The crystal's structure is within 0.1 Å of space group P4_122.", "The crystal's relaxation began in space group P4_122 with 28 atoms in the primitive cell, and didn't keep that symmetry.", "The electrons with a U may settle in several states, and this is the lowest that a search found in this cell."]}, "run_times": {"this_property": ["Our DFT code, r²SCAN+U single point with density of states (28 atoms, 75 k-points, 700-point k-mesh for the density of states, spin-polarised): 2.6 min on 16 vCPUs (AMD EPYC)."]}}